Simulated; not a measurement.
{"formula": "MnAlGe", "space_group": "Cm", "property": "magnetocrystalline anisotropy and orbital moments", "method": {"name": "r²SCAN with spin–orbit coupling, in the projected form, by second variation, summed by tetrahedra", "program": "dft", "known_error": "On 20 ferromagnetic metals in our tests, given their measured structures and orders, it had the measured easy direction for 16 and the anisotropy constant within a factor of two for 10, but another order can reverse its sign. r²SCAN has no unique form for spins that can tilt. On 60 random magnets with small cells, in the DFT code but with smearing, older PAW data and coarser k-meshes, the spin–orbit part in its multicollinear form, which we trust less, differed from the projected form's by a median of 21%, and had the other sign for 6. In the projected form, second variation came within 10% of self-consistent runs for 56 of the 58 of those that had both."}, "notes": ["The remaining notes are on the crystal's structure and ground state.", "The crystal's structure is within 0.1 Å of space group Imm2.", "r²SCAN can give a metal moments that are too large, or that the real one lacks, and can choose the wrong order."], "caution": "The crystal's structure or ground state is in some doubt; see the notes after the results.", "values": {"anisotropy_constant_MJ_per_m3": 0.35, "anisotropy_energy_meV_per_magnetic_atom": 0.094, "easy_axis": "b", "hard_axis": "[1 0 −0.04]", "direction_is_clear_of_the_k_point_error": true, "orbital_moments_μB": {"spins along b": {"Mn": 0.019}, "spins along [0.16 0 1]": {"Mn": 0.022}}}, "measured": ["Measured on MnAlGe (tetragonal, P4/nmm): magnetic anisotropy constant 0.53 MJ/m³ (single crystal, 298 K, K1, easy axis c, magnetization curves).", "Measured on MnAlGe (P4/nmm): magnetic anisotropy constant 0.97 MJ/m³ (before correction for the dipole–dipole interaction energy, extrapolated to 0 K, by magnetisation measurements, on a single crystal)."], "structure": {"cell": {"a": 8.858, "b": 3.008, "c": 3.466, "beta": 112.6}, "sites": [["Mn", "2a", 0, 0, 0], ["Al", "2a", 0.3338, 0, 0.3321], ["Ge", "2a", 0.659, 0, 0.6604]], "relaxed_in": "r²SCAN", "starting_structure": "a guess, made by putting other elements into another crystal's structure, and relaxing or resizing it with learned potentials"}, "ground_state": {"method": "r²SCAN", "program": "dft", "energy_above_hull_meV_per_atom": 146, "magnetic_order": "antiferromagnetic"}, "notes_on_the_results": {"notes": ["In the calculated order, spins are parallel out to 3.01 Å, and opposed in all of the Mn–Mn pairs at 3.47 Å and in all at 4.59 Å. The real crystal's pattern can be another.", "Spin–orbit coupling is added to the collinear state by second variation. In r²SCAN the spin moments within atomic spheres are Mn ±2.91, Al ±0.05 μB.", "The easiest direction is b. Spins along [0.16 0 1] cost 0.094 meV per magnetic atom more, and along [1 0 −0.04], the hardest, 0.219. The barrier between the first two is K = 0.354 MJ/m³, to within about 0.016 from the k-points and how they are summed.", "In meV per magnetic atom, the energy along [0.16 0 1] less that along b is made of +0.020 from spin–orbit coupling in second variation with smearing, +0.000 from removing the smearing and +0.074 from the dipolar fields between the atoms (without a sample's shape). Half the change in each element's spin–orbit energy is Mn −0.013, Al +0.003, Ge +0.029. That splits what two elements cause together equally between them, and would add up to the first part if second order were exact.", "Orbital moments are means over a site's atoms, projected on orthogonalised (Löwdin) atomic orbitals, in second variation, and positive where parallel to the atom's spin.", "The dipolar part is summed over the spin density of the run without spin–orbit coupling. It leaves out each atom's field on itself, taking an atom to be all the points that lie nearest to it. With touching spheres as the atoms, it would be +0.071 meV per magnetic atom, in place of +0.074.", "In its projected form, r²SCAN sees the spin density only along the direction that is being tested, so a tilt of the spins away from that direction has no exchange field.", "The finest k-mesh has 4,320 points. The directions' energies are summed on it by tetrahedra, which have no smearing but converge more slowly with the k-mesh. The density, the spin and orbital moments and the elements' shares have a Gaussian smearing of 0.1 eV. The PAW data and the cutoff, of 528 eV, are the defaults of the DFT code.", "The anisotropy is for 0 K, and includes the dipolar energy. We haven't tested the orbital moments against measurements. The anisotropy belongs to the distorted crystal, and can be quite different in space group I4mm, with which the relaxation began.", "The remaining notes are on the crystal's structure and ground state.", "The crystal's relaxation began in space group I4mm with 3 atoms in the primitive cell, and didn't keep that symmetry.", "Another structure of this formula, a measured one (COD 9008318) in space group P4/nmm, lies 126 meV per atom below the crystal."]}, "run_times": {"this_property": ["r²SCAN single point (6 atoms, 540 k-points, spin-polarised): 26 s on 4 vCPUs (Intel Xeon).", "NumPy and SciPy, dipolar sum over the spin density: 4 s on 4 vCPUs (Intel Xeon).", "r²SCAN single point with force-theorem magnetic anisotropy, continued from the converged state (6 atoms, 540 k-points, 4,320-point k-mesh for the non-self-consistent bands, spin-polarised): 6.7 min on 4 vCPUs (Intel Xeon).", "Together these used 29 vCPU-minutes."]}}